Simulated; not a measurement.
{"formula": "Rh3Sb", "space_group": "Pm-3m", "property": "orbital make-up of the electronic states", "method": {"name": "r²SCAN, with Löwdin's projections of the states", "program": "our DFT code", "known_error": "In our tests on 61 crystals, our DFT code and VASP agreed within 0.05 eV on a centre and 1 point on a share nine times in ten, but another choice of orbitals often changes a share by 10 to 60% of itself, and typically moves a centre by 0.1 eV, or by 0.3 for an early metal's d and 0.7 for a metal's p."}, "notes": ["Our DFT code projects the states on free atoms' orbitals, made orthogonal by Löwdin's method, and our own script averages over energy, so counts and shares are approximate.", "A shell's centre is the mean energy of the middle 80% of its filled states, over all its element's atoms, and its marks are the means around their 10% and 90% points. Its count includes its share of the bonds, so a formally empty shell has one too.", "Energies are from the Fermi level, and states are counted down to −12 eV, or −17 for Sb 5s and Sb 5p. A shell may have gaps between its marks, so its centre is a mean and needn't be a level. Weight in a distant band can pull a mark far out, and the centre too.", "Densities of states are of both spins, and are converged to about 5%, except beside narrow peaks and in dips. Those at the Fermi level are averaged over about 0.1 eV, so beside a steep edge they take in its tail.", "The rest of the states lies in shells that aren't named, such as most elements' outer s, or in no orbital, as between the atoms. Most metals' empty p shells aren't projected on, so their neighbours' counts and shares take in part of that weight.", "These states are calculated without spin–orbit coupling, which would split Sb 5p."], "values": {"filled_shells": {"Rh 4d": {"electrons_per_atom": 8.3, "centre_eV": -2.53, "lower_mark_eV": -5.0, "upper_mark_eV": -0.6}, "Sb 5s": {"electrons_per_atom": 1.6, "centre_eV": -10.05, "lower_mark_eV": -11.6, "upper_mark_eV": -1.6}, "Sb 5p": {"electrons_per_atom": 3.0, "centre_eV": -5.03, "lower_mark_eV": -6.5, "upper_mark_eV": -2.1}}, "states_at_the_fermi_level_per_eV_per_atom": 0.38, "mean_states_per_eV_per_atom_in_ranges_from_the_fermi_level": {"−1.5 to 0 eV": 1.6, "−0.3 to 0 eV": 0.64, "0 to 0.3 eV": 0.38, "0 to 1.5 eV": 0.5}, "shares_at_the_fermi_level_percent": {"Rh 4d": 83, "Sb 5s": 2, "Sb 5p": 1, "the rest": 14}, "states_at_the_fermi_level_per_eV_per_atom_of_its_element": {"Rh 4d": 0.43, "Sb 5s": 0.034, "Sb 5p": 0.013}}, "structure": {"cell": {"a": 3.926}, "sites": [["Rh", "3c", 0, 0.5, 0.5], ["Sb", "1a", 0, 0, 0]], "relaxed_in": "r²SCAN", "starting_structure": "a calculated one from the Materials Project"}, "ground_state": {"method": "r²SCAN", "program": "our DFT code", "energy_above_hull_meV_per_atom": 9, "magnetic_order": "none"}, "notes_on_the_results": {"notes": ["Within 1.5 eV of the Fermi level the density of states, per eV and atom and averaged over about 0.1 eV, is highest (2.15) at −0.80 eV. It stays above half of that from −1.78 to −0.28 eV, which reaches beyond those 1.5 eV. Within 1.5 eV of the Fermi level it is lowest (0.37) at +0.10 eV."]}, "run_times": {"this_property": ["Our DFT code, r²SCAN single point with density of states (4 atoms, 9×9×9 k-mesh, 17×17×17 k-mesh for the density of states): 9 s on 4 vCPUs (AMD EPYC)."]}}